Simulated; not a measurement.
{"formula": "V5Ni4Pt", "space_group": "P4/mmm", "property": "magnetocrystalline anisotropy and orbital moments", "method": {"name": "r²SCAN with spin–orbit coupling, in the projected form, by second variation, summed by tetrahedra", "program": "dft", "known_error": "On 20 ferromagnetic metals in our tests, given their measured structures and orders, it had the measured easy direction for 16 and the anisotropy constant within a factor of two for 10, but another order can reverse its sign. r²SCAN has no unique form for spins that can tilt. On 60 random magnets with small cells, in the DFT code but with smearing, older PAW data and coarser k-meshes, the spin–orbit part in its multicollinear form, which we trust less, differed from the projected form's by a median of 21%, and had the other sign for 6. In the projected form, second variation came within 10% of self-consistent runs for 56 of the 58 of those that had both."}, "notes": ["In the calculated order, spins are opposed in all of the V1–V1 pairs at 2.58 Å and in all of the V2–V2 pairs at 2.58 Å. An element's sites are numbered as they come in the structure. The real crystal's pattern can be another.", "With so heavy an element, second variation can be a third off a self-consistent result.", "The anisotropy is for 0 K, and includes the dipolar energy. We haven't tested the orbital moments against measurements.", "The remaining notes are on the crystal's structure and ground state.", "r²SCAN can give a metal moments that are too large, or that the real one lacks, and can choose the wrong order."], "values": {"anisotropy_constant_MJ_per_m3": 0.06, "anisotropy_energy_meV_per_magnetic_atom": 0.0092, "easy_axis": "c", "direction_is_clear_of_the_k_point_error": true, "orbital_moments_μB": {"spins along c": {"V1": -0.012, "V2": -0.012, "V3": -0.007}, "spins along a": {"V1": -0.005, "V2": -0.005, "V3": 0.002}}}, "structure": {"cell": {"a": 2.578, "c": 18.467}, "sites": [["V", "1a", 0, 0, 0], ["V", "2g", 0, 0, 0.1954], ["V", "2g", 0, 0, 0.3909], ["Ni", "2h", 0.5, 0.5, 0.0978], ["Ni", "2h", 0.5, 0.5, 0.2938], ["Pt", "1d", 0.5, 0.5, 0.5]], "relaxed_in": "r²SCAN", "starting_structure": "a calculated one from the Alexandria database"}, "ground_state": {"method": "r²SCAN", "program": "dft", "energy_above_hull_meV_per_atom": 94, "magnetic_order": "antiferromagnetic", "kind_of_order_is_decided_in_this_method": false}, "notes_on_the_results": {"notes": ["Spin–orbit coupling is added to the collinear state by second variation. In r²SCAN the spin moments within atomic spheres are V1 ±0.75, V2 ±0.75, V3 ±0.69 μB.", "The easy axis is c. Spins at right angles to it, along a, cost 0.0092 meV per magnetic atom more, so K = 0.060 MJ/m³, to within about 0.005 from the k-points and how they are summed.", "In meV per magnetic atom, the energy along a less that along c is made of +0.0060 from spin–orbit coupling in second variation with smearing, −0.0015 from removing the smearing and +0.0047 from the dipolar fields between the atoms (without a sample's shape). Half the change in each element's spin–orbit energy is V +0.0127, Ni −0.0047, Pt −0.0009. That splits what two elements cause together equally between them, and would add up to the first part if second order were exact.", "Orbital moments are means over a site's atoms, projected on orthogonalised (Löwdin) atomic orbitals, in second variation, and positive where parallel to the atom's spin.", "The dipolar part is summed over the spin density of the run without spin–orbit coupling. It leaves out each atom's field on itself, taking an atom to be all the points that lie nearest to it. With touching spheres as the atoms, it would be +0.0049 meV per magnetic atom, in place of +0.0047.", "In its projected form, r²SCAN sees the spin density only along the direction that is being tested, so a tilt of the spins away from that direction has no exchange field.", "The finest k-mesh has 1,296 points. The directions' energies are summed on it by tetrahedra, which have no smearing but converge more slowly with the k-mesh. The density, the spin and orbital moments and the elements' shares have a Gaussian smearing of 0.1 eV. The PAW data and the cutoff, of 627 eV, are the defaults of the DFT code."]}, "run_times": {"this_property": ["r²SCAN single point (20 atoms, 162 k-points, spin-polarised): 58 s on 8 vCPUs (Intel Xeon).", "NumPy and SciPy, dipolar sum over the spin density: 12 s on 8 vCPUs (Intel Xeon).", "r²SCAN single point with force-theorem magnetic anisotropy, continued from the converged state, 2 runs (20 atoms, 162 k-points, spin-polarised): 2.4 min and 7.4 min (1,296-point k-mesh for the non-self-consistent bands) on 8 vCPUs (Intel Xeon).", "Together these used 87 vCPU-minutes."]}}